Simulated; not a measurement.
{"formula": "Zr5Ag", "space_group": "P4/mmm", "property": "Bader charges", "method": {"name": "r²SCAN, with Bader's analysis of the density", "program": "our DFT code", "known_error": "In our tests on over 100 crystals, our DFT code's and VASP's mean charges of an element differed by 0.01 e in the median, and by about 0.3 e at most, in perchlorates, where our DFT code's match a calculation with all the electrons."}, "notes": ["Sites are numbered by element in the order of the structure's list, and are given only where an element's atoms differ by 0.05 e or more.", "A Bader charge is not an oxidation state: in a salt it's usually smaller, and in an alloy it also counts how the atoms share the space.", "Our own script averages the atoms' charges, and gives any maximum of the density on a bond between two like atoms of a non-metal or metalloid to those atoms.", "Electrons between the atoms, as in an electride, count as an atom's unless the density has a maximum there."], "values": {"mean_charges_e": {"Zr": 0.23, "Ag": -1.16}, "charges_of_unlike_sites_e": {"Zr1": -0.11, "Zr2": 0.41, "Zr3": 0.23}, "mean_basin_volumes_Å3": {"Zr": 21.9, "Ag": 24.0}}, "structure": {"cell": {"a": 3.21, "c": 12.937}, "sites": [["Zr", "1a", 0, 0, 0], ["Zr", "2g", 0, 0, 0.345], ["Zr", "2h", 0.5, 0.5, 0.1755], ["Ag", "1d", 0.5, 0.5, 0.5]], "relaxed_in": "r²SCAN", "starting_structure": "a calculated one from the Alexandria database"}, "ground_state": {"method": "r²SCAN", "program": "our DFT code", "energy_above_hull_meV_per_atom": 38, "magnetic_order": "none"}, "run_times": {"this_property": ["Our DFT code, r²SCAN single point with Bader charges (6 atoms, 676 k-points): 20 s on 4 vCPUs (AMD EPYC)."]}}